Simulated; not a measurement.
{"formula": "Cs3Ca2I7", "space_group": "I4/mmm", "property": "electric field gradients and quadrupole couplings", "method": {"name": "r²SCAN+rVV10", "program": "dft", "known_error": "In our tests on 74 crystals, 83 quadrupole couplings of various elements lay typically 10% from the measured ones, and within 25% four times in five, though small ones can be far off."}, "notes": ["The gradients are for atoms at rest. Vzz is the tensor's principal value of largest size. A coupling is the size of eQVzz/h, for the isotope's tabulated quadrupole moment Q (Stone, IAEA, INDC(NDS)-0833, 2021). A site's number counts its element's sites in the structure's order.", "Spin–orbit coupling is left out, which can move the gradients at and beside I. In our tests it moved some heavy elements' by next to nothing, and Bi's in Bi₂Se₃ by over half.", "The remaining notes are on the crystal's structure and ground state.", "The gap of a halide in r²SCAN+rVV10 is typically 25 to 35% too narrow, by our tests.", "With spin–orbit coupling a gap in r²SCAN+rVV10 is usually too narrow, so it needn't be nearer the real one than the gap without."], "values": {"sites": {"Cs1": {"Vzz_1e21_V_per_m2": 0.79, "asymmetry": 0.0, "isotope": "133Cs", "quadrupole_coupling_size_MHz": 0.065, "highest_NQR_line_MHz": 0.014}, "Cs2": {"Vzz_1e21_V_per_m2": -2.42, "asymmetry": 0.0, "isotope": "133Cs", "quadrupole_coupling_size_MHz": 0.2, "highest_NQR_line_MHz": 0.043}, "Ca": {"Vzz_1e21_V_per_m2": -0.37, "asymmetry": 0.0, "isotope": "43Ca", "quadrupole_coupling_size_MHz": 0.367, "highest_NQR_line_MHz": 0.079}, "I1": {"Vzz_1e21_V_per_m2": 14.1, "asymmetry": 0.0, "Vzz_axis": "along c (towards a neighbouring Ca)", "isotope": "127I", "quadrupole_coupling_size_MHz": 234, "highest_NQR_line_MHz": 70.1}, "I2": {"Vzz_1e21_V_per_m2": 6.11, "asymmetry": 0.0, "Vzz_axis": "along c (towards a neighbouring Ca)", "isotope": "127I", "quadrupole_coupling_size_MHz": 102, "highest_NQR_line_MHz": 30.5}, "I3": {"Vzz_1e21_V_per_m2": 11.8, "asymmetry": 0.28, "Vzz_axis": "at right angles to c (towards a neighbouring Ca)", "isotope": "127I", "quadrupole_coupling_size_MHz": 197, "highest_NQR_line_MHz": 58.1}}}, "structure": {"cell": {"a": 6.083, "c": 31.029}, "sites": [["Cs", "2a", 0, 0, 0], ["Cs", "4e", 0, 0, 0.1796], ["Ca", "4e", 0, 0, 0.3996], ["I", "2b", 0, 0, 0.5], ["I", "4e", 0, 0, 0.3011], ["I", "8g", 0, 0.5, 0.0947]], "relaxed_in": "r²SCAN+rVV10", "starting_structure": "a calculated one from the Alexandria database"}, "ground_state": {"method": "r²SCAN+rVV10", "program": "dft", "energy_above_hull_meV_per_atom": 25, "magnetic_order": "none"}, "notes_on_the_results": {"notes": ["By Löwdin's projections, I1's p orbital along the axis of Vzz holds 1.77 electrons, and the two across it 1.85 each on average; I2's p orbital along the axis of Vzz holds 1.78 electrons, and the two across it 1.85 each on average; I3's p orbital along the axis of Vzz holds 1.76 electrons, and the two across it 1.83 each on average. These counts move charge from anions to cations, so they compare only between sites with like neighbours, and to about 0.03 electron. In our tests an imbalance of under 0.2 electron followed the gradient poorly."]}, "run_times": {"this_property": ["r²SCAN+rVV10 single point with electric field gradients (12 atoms, 72 k-points): 45 s on 4 vCPUs (Intel Xeon).", "r²SCAN+rVV10 single point (12 atoms, 72 k-points): 58 s on 4 vCPUs (Intel Xeon).", "Together these used 6.9 vCPU-minutes."]}}